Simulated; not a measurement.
{"formula": "Ni4Fe4PdS8", "space_group": "F-43m", "property": "magnetic ordering temperature, exchange couplings and magnons", "method": {"name": "r²SCAN linear response, with a classical Monte Carlo", "program": "The DFT code and UppASD 6.0.2"}, "notes": ["The spins are turned slightly, with all the electrons free to relax, and the energy is mapped on E = −Σ J e·e over pairs of unit vectors, so a positive J favours parallel spins.", "The response is on a k-mesh of 343 points, with 182 empty bands and a smearing of 0.1 eV.", "The model leaves out anisotropy, which can hold a collinear order against a small gain.", "The Curie–Weiss temperature is much rougher than an ordering temperature, and can have the wrong sign where couplings compete.", "A coupling's neighbours are the number of such pairs that an atom of its first site has, on average.", "The remaining notes are on the crystal's structure and ground state.", "r²SCAN can give a metal moments that are too large, or that the real one lacks, and can choose the wrong order."], "caution": "Some of these results are doubtful; see the notes after them.", "values": {"neel_temperature_K": null, "mean_field_temperature_K": null, "curie_weiss_temperature_K": -1890, "model_keeps_the_order": false, "magnon_bandwidth_meV": null, "mean_spins_with_what_they_induce_μB": {"Fe": 3.4}, "chief_couplings": [{"pair": "Fe–Fe", "distance_Å": 3.6, "neighbours": 3, "spins": "67% opposed", "J_meV": -95.5}, {"pair": "Fe–Fe", "distance_Å": 3.68, "neighbours": 3, "spins": "67% opposed", "J_meV": -60.3}, {"pair": "Fe–Fe", "distance_Å": 6.31, "neighbours": 4, "spins": "opposed", "J_meV": -3.4}, {"pair": "Fe–Fe", "distance_Å": 6.31, "neighbours": 8, "spins": "half opposed", "J_meV": 0.7}, {"pair": "Fe–Fe", "distance_Å": 7.28, "neighbours": 12, "spins": "parallel", "J_meV": {"from": -2.8, "to": 0.8}}, {"pair": "Fe–Fe", "distance_Å": 8.12, "neighbours": 2, "spins": "opposed", "J_meV": -4.5}, {"pair": "Fe–Fe", "distance_Å": 8.12, "neighbours": 2, "spins": "opposed", "J_meV": -3.1}, {"pair": "Fe–Fe", "distance_Å": 8.12, "neighbours": 2, "spins": "parallel", "J_meV": 0.7}]}, "structure": {"cell": {"a": 10.3}, "sites": [["Ni", "16e", 0.3722, 0.3722, 0.3722], ["Fe", "16e", 0.6236, 0.6236, 0.6236], ["Pd", "4a", 0, 0, 0], ["S", "4c", 0.25, 0.25, 0.25], ["S", "4d", 0.75, 0.75, 0.75], ["S", "24f", 0.247, 0, 0]], "relaxed_in": "r²SCAN", "starting_structure": "a calculated one from the Alexandria database"}, "ground_state": {"method": "r²SCAN", "program": "dft", "energy_above_hull_meV_per_atom": 7, "magnetic_order": "antiferromagnetic"}, "notes_on_the_results": {"notes": ["In this calculation it is a metal. The moment on Ni (0.18 μB) counts as induced, and not as a spin.", "All of one atom's couplings add up to: Fe +161 meV. In such a sum each counts as positive where it favours this order. The model fades them out between 7 and 14 Å, and each sum is of the faded ones, though the chief couplings are given whole. Pairs that the crystal's symmetry relates have different couplings in this order, which no Heisenberg model on a rigid lattice would give. One cause may be that the order strains the cell, so that the pairs' lengths differ from those listed by up to 0.04 Å. The couplings are therefore averaged, and then add up to: Fe +153 meV. In the model, parallel spins lie 321 meV per spin above this order, with the structure held.", "Cooled in UppASD, the model ends in another collinear order, 6.4 meV per spin below this order. That gain is 7.7% of the cooled state's energy. In that state the Fe–Fe pairs at 3.68 Å that are opposed in this order have a mean cosine of 0.00, and the Fe–Fe pairs at 3.68 Å that are parallel in this order have a mean cosine of −1.00. That is for the averaged couplings. With those that were calculated, a small turn lowers this order's energy.", "In a classical Monte Carlo (UppASD) the cooled state orders at 79 K, against 642 K in mean field. Since that state isn't the collinear order that was calculated, neither of its temperatures is given as a value. Couplings from small turns may not hold so far from the calculated order, so they suggest only that turning some spins would lower it. The order's stiffness depends on distant couplings, which fade out of the model between 7 and 14 Å, so the Monte Carlo's figure is rough.", "The remaining notes are on the crystal's structure and ground state.", "In its magnetic order, a distortion strains the crystal by up to 0.9% and shifts atoms by up to 0.07 Å, which is averaged out in the structure that is given."]}, "run_times": {"this_property": ["r²SCAN single point (17 atoms, 75 k-points, spin-polarised, light settings): 32 s on 4 vCPUs (Intel Xeon).", "r²SCAN single point with exchange couplings (17 atoms, 7×7×7 k-mesh, spin-polarised): 60 min on 16 vCPUs (AMD EPYC).", "UppASD, classical Heisenberg Monte Carlo temperature scan with the model's ground state (4 spins and 324 couplings per cell, supercells of some thousands of spins): 65 s on 16 vCPUs (AMD EPYC).", "Together these used 16 vCPU-hours."]}}